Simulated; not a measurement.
{"formula": "Sr9As4S15", "space_group": "R3m", "property": "piezoelectric response", "method": {"name": "r²SCAN+rVV10, from the Berry phases and stresses of strained cells, the Born charges and the vibrations at Γ, at 0 K, with the response to a field in r²SCAN", "program": "dft", "known_error": "In our tests of r²SCAN on three crystals like wurtzite, d₃₃ was 2 to 20% from the measured one, and a soft crystal's coefficients, or those whose electrons' and atoms' parts largely cancel, can be much further off."}, "notes": ["The coefficients are the independent ones of one domain, in Voigt's notation, with x along a and y in the plane of a and b. e is for a held strain, and d for a free crystal. Both change sign in the inverted crystal.", "The remaining notes are on the crystal's structure and ground state.", "The gap in r²SCAN+rVV10 is typically 20 to 30% too narrow, by our tests."], "structure": {"cell": {"a": 18.093, "c": 7.6}, "sites": [["Sr", "9b", 0.0844, 0.9156, 0], ["Sr", "18c", 0.1065, 0.4221, 0.1534], ["As", "3a", 0, 0, 0.5822], ["As", "9b", 0.1923, 0.8077, 0.7145], ["S", "9b", 0.146, 0.854, 0.3019], ["S", "9b", 0.2522, 0.7478, 0.891], ["S", "9b", 0.2694, 0.7306, 0.3888], ["S", "18c", 0.0264, 0.4197, 0.5011]], "relaxed_in": "r²SCAN+rVV10", "starting_structure": "a guess, made by putting other elements into another crystal's structure, and relaxing or resizing it with learned potentials"}, "values": {"largest_longitudinal_e_C_per_m2": 0.43, "largest_longitudinal_d_pC_per_N": 8.4, "largest_shear_d_pC_per_N": 10.0, "size_of_hydrostatic_d_pC_per_N": 2.9, "largest_longitudinal_g_mV_m_per_N": 90.9, "largest_thickness_coupling_k2_percent": 3.0, "largest_shear_thickness_coupling_k2_percent": 2.7, "largest_clamped_film_e31f_C_per_m2": 0.26, "largest_harvesting_figure_GPa": 0.78, "e_C_per_m2": {"e15": -0.11, "e22": -0.08, "e31": -0.05, "e33": 0.43}, "d_pC_per_N": {"d15": -3.8, "d22": -1.3, "d31": -2.7, "d33": 8.4}, "elastic_constants_GPa": {"C11": 74.5, "C12": 27.1, "C13": 26.9, "C33": 69.3, "C44": 23.9, "C14": -5.7}}, "ground_state": {"method": "r²SCAN+rVV10", "program": "dft", "energy_above_hull_meV_per_atom": 0, "magnetic_order": "none"}, "notes_on_the_results": {"notes": ["The longitudinal e is largest in size along c, at +0.43 C/m². Of that, +0.06 comes from the electrons with the atoms held, and +0.37 from the atoms' shifts, to which the vibration at 176 cm⁻¹ (87% S and 10% Sr, by kinetic energy) gives +0.20.", "A plate's most nearly longitudinal thickness vibration has a coupling k² of up to 3.0%, with the plate's normal along c. Along it, the static permittivity with the cell held is 10.0, and the stiffness against stretching is 69 GPa. A shear thickness vibration's k² is up to 2.7%, with the normal along (x, y, z) = (0.00, 0.55, 0.83). Its motion is along (x, y, z) = (0.00, 0.78, −0.62), with an e of 0.24 C/m² in size and a stiffness at zero field of 24.4 GPa. The static permittivity along that normal is 10.0.", "In a film that its substrate holds in the plane, the transverse coefficient e₃₁,f, which is the charge on its faces for a stretch in the plane, is up to 0.26 C/m² in size, with the film's normal along (x, y, z) = (0.00, −0.81, 0.58). With that normal, e₃₁,f is +0.26 C/m² for a stretch along (x, y, z) = (0.00, 0.58, 0.81), against −0.12 for one across that. Of the +0.26, +0.25 comes from the electrons with the atoms held, and +0.01 from the atoms' shifts. The harvesting figure e₃₁,f²/ε is up to 0.78 GPa, with the normal along (x, y, z) = (0.00, −0.81, 0.58), where the film's relative permittivity is 10.2.", "In size, the largest longitudinal d is 8.4 pC/N, along c. The largest voltage coefficient g of a plate with electrodes on its faces, which is d over the free crystal's permittivity, both along its normal, is 90.9 mV m/N, along c. The largest shear coefficient of any cut is 10.0 pC/N in size, with the field along (x, y, z) = (0.00, 0.56, 0.83), and the shear in a plane that contains the field. The hydrostatic coefficient, which is the polarisation that an equal pressure on all sides gives, is 2.9 pC/N in size. For a field along the polar axis, in whichever sense gives the larger result, the least of the three principal strain coefficients is −2.7 pC/N."]}, "run_times": {"this_property": ["r²SCAN+rVV10 finite-difference Γ-point phonons with their ground state (28 atoms, 28 k-points): 10 min on 16 vCPUs (Intel Xeon).", "r²SCAN DFPT permittivity and Born charges with their ground state (28 atoms, 28 k-points, further k-points of its own for the field's response): 52 s on 16 vCPUs (Intel Xeon).", "r²SCAN+rVV10 single point with Berry-phase polarisation, 5 runs (28 atoms, 4×4×4 k-mesh): 17 to 50 s each on 16 vCPUs, summing to 2.3 min.", "Together these used 3.5 vCPU-hours."]}}